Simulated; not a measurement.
{"film": "amorphous InGaZnO₄ of low density (5.24 g/cm³)", "defect": "an oxygen vacancy", "method": "Plane-wave PAW DFT in VASP 6.6.1, with the potentials In_d, Ga_d_GW, Zn, O and H, at 450 eV, in a periodic amorphous cell of about 72 metal atoms, made self-consistent at the one k-point (¼, ¼, ¼). Each run begins with a rough one in PBEsol, which in a charged cell gives a BRMIX warning, as it starts from neutral atoms. Every run is a single point at a structure that r²SCAN relaxed in our DFT code, in a cell that a learned potential had quenched. A defect's structure is a minimum from a search about one site. It needn't be the lowest there, nor its charge the stable one. The cell has one defect for about 100 O, and a uniform background cancels any charge. Its O are matched to the perfect film's by the least movement, which also names any vacant site, and a distance from the defect is from the nearest of that site and its H. r²SCAN and LAK are meta-GGAs, and HSE06 is a screened hybrid. A quadrupole coupling, as NMR sees it, is C_Q = eQV_zz/h, where V_zz is the largest principal value in size of the electric field gradient at the nucleus, with the atoms at rest and no spin. η is that tensor's asymmetry, from 0 to 1, and near 1 the sign of C_Q means little. Q is 2.85783 for ²H, −25.58 for ¹⁷O, 772 for ¹¹⁵In, 107 for ⁷¹Ga and 122 for ⁶⁷Zn, in mb (Pyykkö, Mol. Phys. 116, 1328, 2018), the last good to 8%. The cores are frozen, so their polarisation is left out. The atoms described are any H, any hydroxyl's O, the nearest metal to any H on metal and, where electrons are trapped, the nearby metal or pair of metals whose spheres gain most s electrons in r²SCAN. Beside an H, those must also match the metals that hold the electrons in our DFT code. If that leaves no O or no metal, the most changed one is added, which is that within 4 Å whose 1s level the defect moves most, up or down. In, Ga and Zn count as bonded to O within 2.65, 2.35 and 2.5 Å, and to H within 2.45, 2.2 and 2.25, and H to O within 1.3.", "film's_making": "The film is modelled by 8 cubic, periodic and stoichiometric cells of 168 atoms, with no surface and no hydrogen of their own. A learned potential cooled each from a melt, at 10 K/ps from 1,900 to 700 K, in a swollen box that it then released, which left it less dense, with wider voids. r²SCAN relaxed the cells to zero pressure, though a cube keeps a shear stress of about 1 GPa, and aged them: it put a vacancy (neutral, and +2) or a proton at each O, or a hydride beside each metal atom, relaxed, undid that and relaxed again, and kept any form that was over 0.04 eV lower with no O–O or metal–metal bond. A wider search can still find lower ones. A sputtered or ALD film isn't made so, and its structure may differ.", "known_errors": "Against PySCF's r²SCAN with all electrons in 11 small molecules, the gradients at In, Ga and Zn were on average 10 to 12% too small with the usual potentials, and 2 to 4% with semicore ones, which free the next s and p shells. With either they were about 4% too small at O, and 3% too large at H. In four cells of amorphous InGaZnO₄, semicore potentials raised In's by 10%, Ga's by 9% and Zn's by 4%. No value here is corrected for that. In five defects' cells with the usual potentials, a cutoff of 600 eV or four k-points moved an element's in r²SCAN by under 1% on average. No larger cell was tried, and no second code has repeated a film.", "lab_check": "Against seven measured couplings of Zn, Ga and O in crystalline oxides and hydroxides, r²SCAN's median miss was 20%, which misses our bar of 15%, LAK's 20% and HSE06's 18%. r²SCAN's were 20 to 26% too small at three Ga, 43% at the one Zn, and up to 17% too large at three O. With semicore potentials, which we tried afterwards, its median miss was 18%. We found none at In or H, or in a film.", "series": "Quadrupole couplings: oxygen vacancies in amorphous InGaZnO₄ of low density (5.24 g/cm³)", "cell": {"name": "cell 6, site 94", "atoms_with_no_defect": "In24 Ga24 Zn24 O96", "side_Å": 13.49, "film's_density_g/cm³": 5.24}, "charge": "0", "metals_about_the_vacant_site_in_the_perfect_film": "In2Ga", "atoms_within_4_Å_of_the_defect_or_described_below,_by_their_numbers_in_this_cell,_xyz_in_Å": "the vacant site: 0.00 0.00 0.00; In 6: -1.58 -0.55 0.40; In 14: 1.05 -1.50 0.14; O 157: -1.33 1.55 0.72; Ga 35: 0.47 1.78 1.13; O 163: 1.37 0.12 1.72; O 101: 2.23 -0.57 -1.48; O 102: 2.04 2.00 -0.13; Ga 30: 1.96 1.18 -1.80; O 78: 0.34 1.52 -2.63; O 82: -2.82 0.33 -1.21; O 131: -1.77 -0.65 2.64; O 145: -0.66 -1.41 -3.05; In 12: -1.51 0.43 -3.05; O 137: 0.85 -3.10 -1.33; O 147: -2.26 -2.51 0.90; In 7: 0.04 -0.16 3.59; O 88: 0.00 2.01 2.99; In 17: 1.44 -1.63 -3.03; O 121: 2.85 -2.47 0.72; O 135: 0.38 3.76 0.86; Zn 65: -2.06 2.21 2.49; Zn 70: -3.02 2.32 -1.10", "about_this_form": ["In r²SCAN this form's highest filled level lies 0.3 to 0.7 eV under the conduction edge. "], "nuclei": [{"nucleus": "¹⁷O of atom 88", "is": "the most changed O within 4 Å", "neighbours_(and_how_many_O_each_metal_has)": "Ga at 1.85 Å (4 O), Ga at 1.93 Å (5 O), Zn at 2.12 Å (4 O), In at 2.25 Å (6 O)", "from_the_defect_Å": 3.6, "in_the_perfect_film": "Ga at 1.87 Å (4 O), Ga at 1.88 Å (5 O), In at 2.22 Å (6 O), Zn at 2.37 Å (4 O)", "moved_from_there_Å": 0.54, "in_the_perfect_film_in_r²SCAN": {"C_Q_MHz": 2.71, "η": 0.97}, "C_Q_MHz": {"r²SCAN": 2.98, "LAK": -2.79, "HSE06": 3.02}, "η": {"r²SCAN": 0.99, "LAK": 0.99, "HSE06": 0.97}}, {"nucleus": "¹¹⁵In of atom 14", "is": "a metal with a share of the trapped electrons", "neighbours": "O at 2.13, 2.19, 2.21 and 2.29 Å; nearest metal In at 2.81 Å", "from_the_defect_Å": 1.84, "in_the_perfect_film": "O at 2.07, 2.11, 2.15, 2.15 and 2.18 Å; nearest metal Zn at 3.07 Å", "moved_from_there_Å": 0.47, "s_electrons_gained_in_r²SCAN": 0.14, "in_the_perfect_film_in_r²SCAN": {"C_Q_MHz": 269, "η": 0.52}, "C_Q_MHz": {"r²SCAN": 296, "LAK": -302, "HSE06": -315}, "η": {"r²SCAN": 0.96, "LAK": 0.98, "HSE06": 1.0}}, {"nucleus": "¹¹⁵In of atom 6", "is": "a metal with a share of the trapped electrons", "neighbours": "O at 2.13, 2.14, 2.21 and 2.24 Å; nearest metal In at 2.81 Å", "from_the_defect_Å": 1.72, "in_the_perfect_film": "O at 2.08, 2.11, 2.14, 2.15 and 2.19 Å; nearest metal Ga at 2.97 Å", "moved_from_there_Å": 0.42, "s_electrons_gained_in_r²SCAN": 0.08, "in_the_perfect_film_in_r²SCAN": {"C_Q_MHz": -231, "η": 0.97}, "C_Q_MHz": {"r²SCAN": -183, "LAK": -173, "HSE06": -188}, "η": {"r²SCAN": 0.57, "LAK": 0.75, "HSE06": 0.69}}], "other_atoms_within_4_Å": {"columns": "the atom (and its neighbours), its distance from the defect in Å, C_Q in MHz in the perfect film in r²SCAN, the same here in r²SCAN, LAK and HSE06, and η here in r²SCAN", "rows": ["O 157 (InGaZn, was InGaZn2) 2.16 -1.58 -3.29 -3.35 -3.35 0.93", "Ga 35 (5 O) 2.17 -21.2 10.9 11.0 11.3 0.71", "O 163 (In2GaZn, was In2Zn2) 2.20 -1.79 -2.38 -2.38 -2.46 0.83", "O 101 (In2Ga) 2.74 3.31 3.72 3.46 3.93 0.13", "O 102 (Ga3Zn) 2.86 -2.51 -2.63 -2.53 -2.71 0.76", "Ga 30 (4 O) 2.91 15.5 10.9 10.9 11.4 0.95", "O 78 (In2Ga, was In3Ga) 3.06 3.75 4.95 4.56 5.26 0.52", "O 82 (In2Zn2) 3.08 3.32 2.92 2.78 3.03 0.47", "O 131 (In2GaZn) 3.24 -1.97 -1.74 -1.70 -1.88 0.51", "O 145 (In3) 3.42 5.70 5.68 5.20 5.98 0.74", "In 12 (5 O) 3.43 -387 -377 -375 -399 0.27", "O 137 (In4, was In3) 3.48 4.72 2.32 2.00 2.43 0.65", "O 147 (In2Ga) 3.49 4.80 5.02 4.54 5.36 0.27", "In 7 (6 O) 3.59 297 232 230 244 0.90", "In 17 (5 O) 3.73 226 -224 -222 -236 0.69", "O 121 (InGaZn) 3.84 3.96 5.78 5.36 5.99 0.26", "O 135 (Ga3) 3.87 5.43 4.83 4.47 4.99 0.38", "Zn 65 (4 O) 3.91 36.5 28.1 28.7 28.9 0.72", "Zn 70 (4 O) 3.97 33.4 31.0 31.5 31.3 0.56"]}, "run_times": ["r²SCAN ground state, with core levels and field gradients, in VASP, 2 runs (167 to 168 atoms): 731 to 827 s each on 16 vCPUs (AMD EPYC).", "LAK ground state, with core levels and field gradients, in VASP (167 atoms): 1,142 s on 16 vCPUs (Intel Xeon).", "HSE06 ground state, with core levels and field gradients, in VASP (167 atoms): 3,191 s on 16 vCPUs (AMD EPYC)."]}